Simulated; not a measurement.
{"title": "The residual resistivity of NiSi (MnP type) with V on sites of Ni, 12.0 for each 100 of all its sites, which is 24% of its Ni sites", "composition, at.%": {"Ni": 38.0, "Si": 50.0, "V": 12.0}, "the perfect crystal": "NiSi (MnP type), Pnma (62)", "series": ["The residual resistivity of NiSi (MnP type) with V on sites of Ni", "The residual resistivity of NiSi (MnP type) with defects, about 12 for each 100 of all the crystal's sites", "The residual resistivity of silicides with V on sites of the other element, about 12 for each 100 of all the crystal's sites"], "method": "The Kubo–Greenwood formula, summed by our own script on the levels and velocities of plane-wave PAW DFT in VASP 6.6.1, in PBEsol, r²SCAN and LDA, all on structures that PBEsol relaxed at 400 eV on 2×2×2 k-points. Each method has one self-consistent run on each cell, on 8 other inequivalent k-points, at 400 eV, with a Gaussian smearing of 0.1 eV and the PBE PAW datasets Si, V_pv and Ni. The moments are collinear and began parallel, but were free to turn over, and no other magnetic order was tried. Each spin's resistivity is fitted alone, and the two are combined in parallel, as if no spin flipped. PBEsol comes first, since r²SCAN tends to overestimate metals' moments. Since weak moments are easily lost, each run's charge first settled without spin, and moments of 0.4 μB on each Ni and 1.2 μB on each V then had 20 steps of plain mixing, before Pulay's. The atoms' relaxation lacked that care, and may have had smaller moments or none. The perfect crystal was run without spin. A periodic cell conducts perfectly by itself, so each one's conductivity, as a mean over directions, was summed with an added scattering rate η of 0.1 to 0.5 eV (a Lorentzian's half width), and fitted to 1/(ρ + aη) + cη. The result is the cells' mean ρ, and the extrapolation is our own. The atoms are at rest, so it leaves out phonons, as well as grain boundaries, surfaces, spin–orbit coupling and localisation beyond the cell.", "structures found by": "Three supercells of different shapes each had 96 Ni and 96 Si sites. In each, 23 random Ni atoms were replaced by V. Each cell was shaken and relaxed on the learned potential PET-MAD, and PBEsol then relaxed its atoms and its cell. The disorder is frozen in, and wasn't annealed. We didn't calculate whether the crystal would hold so much, or would hold it in this form, so a real film may instead have other defects, clusters or a second phase.", "our tests": "We compared about 680 of our results with about 3 defects for each 100 sites, in PBEsol, with the dilute limit by another method and program, which they needn't match exactly. In hosts with ample carriers, about 530 defects with no spin gave a median of 0.99 times that limit, with four fifths between 0.78 and 1.22 times, and all between 0.3 and 2.5. Another 70 weak scatterers, whose limit is under 5 µΩ·cm, gave 0.8 to 2.3 times, and 34 that were run with spin 0.2 to 1.9. In semimetals and other hosts with few carriers, 46 gave 0.1 to 3.3 times. That leaves out the cases that we call unresolved and ten whose guests lay in another place, and no larger amount was compared. The functionals share these errors, so their spread is no bound on them.", "lab check": "This method narrowly passed its lab check on crystals. r²SCAN (or PBEsol, for three with moments) was off by a factor of 1.32 on average, where our limit for passing is 1.35, against the measured residual resistivities of 21 crystals with 2 to 26% of vacancies or solutes. It gave 0.6 to 1.3 times the measured value, but 3.5 times for one nitride whose perfect crystal is unstable. It put in the right order all ten pairs that differ only in amount, and whose measured values differ by over 20%. None had interstitials or exchanged atoms, and none was of NiAl, TiN, Ru, Mo, Rh or Ir.", "doubts": ["Its moments began parallel, and its electrons' spins never flip. Unaligned moments or spin–orbit coupling could raise the value. r²SCAN tends to overestimate metals' moments.", "Some of these results are doubtful; see the notes after them."], "results": {"PBEsol": {"the residual resistivity, in µΩ·cm": 205, "the same from each cell alone, µΩ·cm": [218, 205, 192], "the same from η of 0.2 to 0.6 eV, µΩ·cm": 206, "the same for each spin alone, along the starting moments and against them, as a mean over the cells with spin, µΩ·cm": [410, 410], "the same for the perfect crystal, which should give zero, µΩ·cm": 1.0, "states at the Fermi level, per eV and atom": 0.49, "the perfect crystal's states there": 0.27, "mean and largest size of an atom's moment, μB": [0.01, 0.51], "each cell's net moment and the sum of its atoms' moments' sizes, μB": [[2.3]]}, "r²SCAN": {"the residual resistivity, in µΩ·cm": 221, "the same from each cell alone, µΩ·cm": [244, 209, 211], "the same from η of 0.2 to 0.6 eV, µΩ·cm": 221, "the same for each spin alone, along the starting moments and against them, as a mean over the cells with spin, µΩ·cm": [460, 430], "the same for the perfect crystal, which should give zero, µΩ·cm": 0.9, "states at the Fermi level, per eV and atom": 0.38, "the perfect crystal's states there": 0.26, "mean and largest size of an atom's moment, μB": [0.08, 1.08], "each cell's net moment and the sum of its atoms' moments' sizes, μB": [[13.4, 18.2], [10.5, 15.1], [9.4, 15.0]]}, "LDA": {"the residual resistivity, in µΩ·cm": 203, "the same from each cell alone, µΩ·cm": [215, 203, 190], "the same from η of 0.2 to 0.6 eV, µΩ·cm": 203, "the same for each spin alone, along the starting moments and against them, as a mean over the cells with spin, µΩ·cm": [410, 410], "the same for the perfect crystal, which should give zero, µΩ·cm": 0.9, "states at the Fermi level, per eV and atom": 0.5, "the perfect crystal's states there": 0.27, "mean and largest size of an atom's moment, μB": [0.0, 0.08], "each cell's net moment and the sum of its atoms' moments' sizes, μB": [[0.2, 0.2], [0.1, 0.1], [0.0, 0.0]]}}, "the methods' range, as % of their mean": 9, "the resistivity over the number of defects for each 100 of all the sites, µΩ·cm": {"PBEsol": 17, "r²SCAN": 18, "LDA": 17}, "each element's rough share of the states at the Fermi level within the atoms' spheres, in PBEsol, %": {"Ni": 46, "Si": 12, "V": 43}, "the relaxed cells, in PBEsol": {"density, g/cm³": 5.76, "the perfect crystal's density, g/cm³": 6.09, "swelling over the perfect crystal with as many sites, % by volume (unsure by 0.5 points or more)": 3.5, "the largest principal strain of any cell against the perfect crystal, at equal volumes, % (unsure by up to 2 points)": 10.0, "rms move of the atoms from their sites, Å": 0.15, "shortest and typical distance from an atom of the first element to the nearest of the second, Å": {"V–V": [2.46, 2.6], "V–Ni": [2.57, 2.69], "V–Si": [2.31, 2.38], "Ni–Ni": [2.5, 2.68], "Ni–Si": [2.22, 2.29], "Si–Si": [2.4, 2.55]}}, "the first cell": {"vectors, Å": [[0.03, 6.056, -11.939], [-10.86, -6.026, -5.924], [-10.889, 6.025, 5.977]], "atoms, Å": [["Si", -15.3, 0.77, -5.55], ["Si", -14.62, 2.22, -2.65], ["Si", -11.74, 2.33, -0.39], ["Si", -12.6, 0.72, -3.36], ["Si", -15.41, 0.55, 0.34], ["Si", -14.43, 8.3, -8.63], ["Si", -11.88, 8.29, -6.28], ["Si", -12.49, 6.77, -9.36], ["Si", -15.38, 3.88, -11.71], ["Si", -14.4, 5.19, -8.54], ["Si", -11.79, 5.39, -6.27], ["Si", -12.52, 3.71, -9.21], ["Si", -15.34, 3.82, -5.42], ["Si", -14.57, 5.28, -2.59], ["Si", -11.96, 5.24, -0.42], ["Si", -12.6, 3.78, -3.51], ["Si", -15.28, 3.79, 0.46], ["Si", -3.77, -0.79, -2.59], ["Si", -11.77, 11.41, -6.26], ["Si", -12.58, 3.78, 2.64], ["Si", -15.33, 6.84, -5.57], ["Si", -3.66, 2.37, -8.45], ["Si", -11.78, 8.31, -0.5], ["Si", -12.63, 6.79, -3.29], ["Si", -9.87, -2.23, -5.57], ["Si", -9.17, -0.84, -2.61], ["Si", -6.36, 5.26, -12.39], ["Si", -7.0, -2.29, -3.43], ["Si", -9.78, 0.8, -11.6], ["Si", -9.15, 2.29, -8.52], ["Si", -6.37, 2.34, -6.56], ["Si", -7.17, 0.73, -9.28], ["Si", -9.88, 0.56, -5.51], ["Si", -9.06, 2.15, -2.57], ["Si", -6.51, 2.24, -0.51], ["Si", -7.2, 0.68, -3.27], ["Si", -9.92, 0.64, 0.43], ["Si", -9.16, 8.34, -8.59], ["Si", -6.37, 8.27, -6.53], ["Si", -7.22, 6.82, -9.2], ["Si", -9.78, 3.77, -11.56], ["Si", -9.24, 5.29, -8.46], ["Si", -6.5, 5.27, -6.33], ["Si", -7.24, 3.9, -9.2], ["Si", -9.9, 3.84, -5.37], ["Si", -9.08, 5.41, -2.59], ["Si", -6.43, 5.28, -0.43], ["Si", -7.22, 3.84, -3.3], ["Si", -9.98, 3.85, 0.36], ["Si", -9.13, 5.27, 3.44], ["Si", -17.41, 5.27, -12.33], ["Si", -7.18, 3.76, 2.58], ["Si", -9.88, 6.82, -5.59], ["Si", -9.15, 8.29, -2.6], ["Si", -17.29, 2.3, -6.29], ["Si", -7.13, 6.79, -3.26], ["Si", -9.93, 6.84, 0.26], ["Si", -20.03, 2.32, -2.54], ["Si", -17.21, 2.26, -0.3], ["Si", -18.02, 0.74, -3.27], ["Si", -9.91, 9.85, -5.46], ["Si", -20.03, 5.33, -8.41], ["Si", -17.34, 5.34, -6.31], ["Si", -18.08, 3.81, -9.08], ["Si", -4.41, 0.79, -5.66], ["Si", -3.67, 2.26, -2.57], ["Si", -11.8, -3.74, -6.47], ["Si", -1.75, 0.66, -3.24], ["Si", -4.48, 0.69, 0.22], ["Si", -14.63, 2.26, -14.44], ["Si", -11.85, 2.3, -12.35], ["Si", -12.57, 0.76, -15.09], ["Si", -4.4, 3.78, -11.48], ["Si", -3.6, 5.27, -8.58], ["Si", -11.75, -0.66, -12.35], ["Si", -1.63, 3.83, -9.45], ["Si", -4.39, 3.86, -5.66], ["Si", -14.64, -0.74, -8.45], ["Si", -11.95, -0.77, -6.28], ["Si", -12.63, -2.13, -9.11], ["Si", -15.4, -2.29, -5.53], ["Si", -14.64, -0.73, -2.61], ["Si", -11.79, 5.23, -12.26], ["Si", -12.69, -2.24, -3.2], ["Si", -15.34, 0.67, -11.58], ["Si", -14.57, 2.36, -8.48], ["Si", -11.77, 2.13, -6.16], ["Si", -12.7, 0.86, -9.25], ["Si", -9.8, -5.23, -5.59], ["Si", -9.07, 2.39, -14.58], ["Si", -6.35, 2.28, -12.23], ["Si", -18.14, 6.84, -9.36], ["Si", -9.84, -2.26, -11.5], ["Si", -9.01, -0.82, -8.65], ["Si", -6.32, -0.66, -6.28], ["Si", -17.99, 3.74, -3.37], ["V", -13.52, 0.78, -1.04], ["V", -16.22, 6.73, -7.93], ["V", -13.61, 2.13, 1.01], ["V", -13.44, 3.77, -6.87], ["V", -13.5, 9.88, -7.02], ["V", -10.8, 0.67, -7.83], ["V", -5.49, 2.32, -9.94], ["V", -8.08, 2.23, -4.88], ["V", -5.54, 2.31, -4.17], ["V", -8.24, 2.25, 1.09], ["V", -5.49, 5.36, -10.08], ["V", -10.77, 3.8, -1.97], ["V", -8.26, 5.32, 1.13], ["V", -8.07, 8.32, -4.84], ["V", -16.34, 2.34, -10.13], ["V", -16.36, 5.23, -9.94], ["V", -2.62, 2.29, -4.81], ["V", -11.01, -3.76, -10.03], ["V", -13.56, -3.82, -4.79], ["V", -11.05, -3.74, -4.12], ["V", -10.91, -0.64, -10.02], ["V", -13.73, 2.33, -10.84], ["V", -7.99, -2.21, -7.04], ["Ni", -16.3, 0.72, -1.82], ["Ni", -13.62, 2.19, -4.81], ["Ni", -10.83, 2.15, -4.06], ["Ni", -10.93, 2.27, 1.82], ["Ni", -13.53, 6.78, -7.08], ["Ni", -16.22, 3.86, -7.66], ["Ni", -13.58, 5.22, -10.75], ["Ni", -10.85, 5.16, -10.03], ["Ni", -16.24, 3.8, -1.81], ["Ni", -13.64, 5.4, -4.79], ["Ni", -10.89, 5.45, -4.09], ["Ni", -13.58, 3.68, -1.23], ["Ni", -5.34, 3.64, -13.81], ["Ni", -13.6, 5.29, 1.13], ["Ni", -10.93, 5.38, 1.84], ["Ni", -5.35, 0.71, -7.84], ["Ni", -13.6, 8.26, -4.72], ["Ni", -10.91, 8.22, -4.1], ["Ni", -13.53, 6.82, -1.12], ["Ni", -10.8, 3.75, -13.76], ["Ni", -8.1, -0.75, -4.79], ["Ni", -5.42, -0.62, -4.11], ["Ni", -8.02, 3.77, -13.07], ["Ni", -8.16, 2.31, -10.71], ["Ni", -8.12, 0.68, -7.11], ["Ni", -10.84, 0.75, -1.81], ["Ni", -8.16, 0.56, -1.11], ["Ni", -10.83, 6.88, -7.79], ["Ni", -5.5, 2.14, 1.79], ["Ni", -8.18, 6.83, -7.08], ["Ni", -10.82, 3.67, -7.62], ["Ni", -8.18, 5.34, -10.76], ["Ni", -8.25, 3.81, -7.03], ["Ni", -8.17, 5.35, -4.8], ["Ni", -5.47, 5.26, -4.1], ["Ni", -8.2, 3.82, -1.16], ["Ni", -10.81, 9.81, -7.71], ["Ni", -16.35, -0.69, -4.12], ["Ni", -8.2, 9.75, -7.06], ["Ni", -10.86, 6.72, -1.88], ["Ni", -8.1, 6.87, -1.1], ["Ni", -10.79, 6.73, 4.1], ["Ni", -19.05, 2.18, -4.78], ["Ni", -16.38, 2.21, -4.08], ["Ni", -18.93, 0.9, -1.07], ["Ni", -10.83, 9.81, -1.93], ["Ni", -19.04, 5.21, -10.7], ["Ni", -19.03, 3.74, -6.97], ["Ni", -5.4, 0.82, -1.91], ["Ni", -2.67, 0.68, -1.11], ["Ni", -5.38, 6.66, -7.83], ["Ni", -13.53, 0.71, -12.98], ["Ni", -5.35, 3.98, -7.82], ["Ni", -2.71, 5.44, -10.76], ["Ni", -10.82, -0.57, -15.97], ["Ni", -2.55, 3.85, -7.11], ["Ni", -5.43, 3.74, -1.85], ["Ni", -13.57, -0.71, -10.74], ["Ni", -13.62, -2.26, -6.99], ["Ni", -16.3, 3.85, -13.86], ["Ni", -13.69, -0.84, -4.79], ["Ni", -10.99, -0.88, -4.02], ["Ni", -13.56, 3.92, -13.02], ["Ni", -16.23, 0.82, -7.75], ["Ni", -10.86, 2.25, -10.14], ["Ni", -13.56, 0.84, -7.04], ["Ni", -10.71, 0.92, -13.78], ["Ni", -8.18, -3.68, -4.82], ["Ni", -16.27, 2.09, 1.82], ["Ni", -8.05, 0.92, -13.09], ["Ni", -10.76, -2.12, -7.77], ["Ni", -8.15, -0.74, -10.81], ["Ni", -16.37, 5.37, -4.06]]}, "notes_on_the_results": {"doubts": ["A cell changed its shape by 10%, which a film's surroundings might not allow. So it may no longer have the named structure."]}, "run_times": ["relaxations with the learned potential PET-MAD, and not DFT, 4 runs (192 atoms): 30 to 88 s each on 4 vCPUs (AMD EPYC, Intel Xeon).", "PBEsol test for moments, in VASP, 4 runs (192 atoms): 892 to 4,761 s each on 32 vCPUs (AMD EPYC).", "PBEsol relaxation, in VASP, 4 runs (192 atoms): 1,299 to 13,533 s each on 32 vCPUs (AMD EPYC, Intel Xeon).", "r²SCAN single point with optical matrix elements, in VASP, 6 runs (192 atoms): 1,381 to 13,166 s each on 32 vCPUs (AMD EPYC, Intel Xeon).", "PBEsol single point with optical matrix elements, in VASP, 6 runs (192 atoms): 1,241 to 8,960 s each on 32 vCPUs (AMD EPYC).", "LDA single point with optical matrix elements, in VASP, 6 runs (192 atoms): 884 to 7,349 s each on 32 vCPUs (AMD EPYC, Intel Xeon)."]}